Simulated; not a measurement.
{"series": "Ions by the loss of X from SiFBr2X, in the gas", "what_changes": "the ligand X", "about": "These values are gathered from the members' own records, and the series may have further members that aren't given here. A pair of members is compared in the methods that have both. The methods disagree on it if two put it in opposite orders, each by more than any stated margin, and it's otherwise too close to tell if one is within that margin. Signs are counted likewise. A percentage is null where the mean size is within the margin. Agreement between methods doesn't show that they're right.", "quantities": [{"quantity": "the threshold at 0 K of dissociative attachment, with the electron on what is lost, in eV", "methods_and_checks": ["A threshold is the least energy that an electron has to bring for the parts at rest, with no barrier or resonance calculated, and a negative one means that the step gives out energy. Single points in PySCF, in a triple-zeta basis with diffuse functions (quadruple zeta for CCSD(T)), on ωB97X-D3(BJ) structures, with a shared spin–orbit shift and, unless the value is vertical, zero-point energy. A member may never have been made. Each ion has the lowest form that any start reached. Other isomers weren't searched for, and may lie lower. Thresholds of attachment aren't checked against measurements."], "members": [{"member": "e⁻ + SiHFBr2 → SiFBr2 + H⁻ (X = H)", "ωB97M-V": 3.14, "PBE0-D3(BJ)": 3.09, "r²SCAN-D4": 2.99, "B2GP-PLYP-D3(BJ)": 3.28, "CCSD(T)": 3.2}, {"member": "e⁻ + SiFClBr2 → SiFBr2 + Cl⁻ (X = Cl)", "ωB97M-V": 1.16, "PBE0-D3(BJ)": 1.04, "r²SCAN-D4": 0.98, "B2GP-PLYP-D3(BJ)": 1.09, "CCSD(T)": 1.17}, {"member": "e⁻ + SiFBr2I → SiFBr2 + I⁻ (X = I)", "ωB97M-V": 0.16, "PBE0-D3(BJ)": 0.1, "r²SCAN-D4": -0.01, "B2GP-PLYP-D3(BJ)": 0.17, "CCSD(T)": 0.14}], "agreement": {"margin": 0.05, "all methods": {"on_each_member's_sign": {"agree": 2, "disagree": 0, "too_close_to_tell": 1}, "on_each_pair's_order": {"agree": 3, "disagree": 0}}, "PBE0-D3(BJ) against ωB97M-V": {"on_each_member's_sign": {"agree": 3, "disagree": 0}, "on_each_pair's_order": {"agree": 3, "disagree": 0}, "mean_difference": -0.0767, "mean_absolute_difference_as_percent_of_the_mean_size": 5.2, "mean_absolute_difference_in_changes_between_members_as_percent_of_their_mean_size": 2.3}, "r²SCAN-D4 against ωB97M-V": {"on_each_member's_sign": {"agree": 2, "disagree": 0, "too_close_to_tell": 1}, "on_each_pair's_order": {"agree": 3, "disagree": 0}, "mean_difference": -0.167, "mean_absolute_difference_as_percent_of_the_mean_size": 11.2, "mean_absolute_difference_in_changes_between_members_as_percent_of_their_mean_size": 1.0}, "B2GP-PLYP-D3(BJ) against ωB97M-V": {"on_each_member's_sign": {"agree": 3, "disagree": 0}, "on_each_pair's_order": {"agree": 3, "disagree": 0}, "mean_difference": 0.0267, "mean_absolute_difference_as_percent_of_the_mean_size": 4.9, "mean_absolute_difference_in_changes_between_members_as_percent_of_their_mean_size": 7.0}, "CCSD(T) against ωB97M-V": {"on_each_member's_sign": {"agree": 3, "disagree": 0}, "on_each_pair's_order": {"agree": 3, "disagree": 0}, "mean_difference": 0.0167, "mean_absolute_difference_as_percent_of_the_mean_size": 2.0, "mean_absolute_difference_in_changes_between_members_as_percent_of_their_mean_size": 2.7}}}, {"quantity": "the threshold at 0 K of dissociative ionisation, in eV", "methods_and_checks": ["A threshold is the least energy that an electron has to bring for the parts at rest, with no barrier or resonance calculated, and a negative one means that the step gives out energy. Single points in PySCF, in a triple-zeta basis with diffuse functions (quadruple zeta for CCSD(T)), on ωB97X-D3(BJ) structures, with a shared spin–orbit shift and, unless the value is vertical, zero-point energy. A member may never have been made. Each ion has the lowest form that any start reached. Other isomers weren't searched for, and may lie lower. The check that follows covers only the members that are marked as within it. On 16 measured thresholds of dissociative ionisation (of halomethanes, three hydrides and three carbonyls), ωB97M-V is off by a mean of 0.25 eV (2.1%), which passes the limit of 3% that was set beforehand, as do its trends."], "members": [{"member": "e⁻ + SiHFBr2 → SiFBr2⁺ + H + 2 e⁻ (X = H)", "ωB97M-V": 11.74, "PBE0-D3(BJ)": 11.68, "r²SCAN-D4": 11.71, "B2GP-PLYP-D3(BJ)": 11.68, "CCSD(T)": 11.81}, {"member": "e⁻ + SiFClBr2 → SiFBr2⁺ + Cl + 2 e⁻ (X = Cl)", "ωB97M-V": 12.58, "PBE0-D3(BJ)": 12.57, "r²SCAN-D4": 12.59, "B2GP-PLYP-D3(BJ)": 12.49, "CCSD(T)": 12.58}, {"member": "e⁻ + SiFBr2I → SiFBr2⁺ + I + 2 e⁻ (X = I)", "ωB97M-V": 10.92, "PBE0-D3(BJ)": 11.07, "r²SCAN-D4": 11.02, "B2GP-PLYP-D3(BJ)": 10.97, "CCSD(T)": 10.96}], "agreement": {"margin": 0.05, "all methods": {"on_each_member's_sign": {"agree": 3, "disagree": 0}, "on_each_pair's_order": {"agree": 3, "disagree": 0}}, "PBE0-D3(BJ) against ωB97M-V": {"on_each_member's_sign": {"agree": 3, "disagree": 0}, "on_each_pair's_order": {"agree": 3, "disagree": 0}, "mean_difference": 0.0267, "mean_absolute_difference_as_percent_of_the_mean_size": 0.6, "mean_absolute_difference_in_changes_between_members_as_percent_of_their_mean_size": 12.7}, "r²SCAN-D4 against ωB97M-V": {"on_each_member's_sign": {"agree": 3, "disagree": 0}, "on_each_pair's_order": {"agree": 3, "disagree": 0}, "mean_difference": 0.0267, "mean_absolute_difference_as_percent_of_the_mean_size": 0.4, "mean_absolute_difference_in_changes_between_members_as_percent_of_their_mean_size": 7.8}, "B2GP-PLYP-D3(BJ) against ωB97M-V": {"on_each_member's_sign": {"agree": 3, "disagree": 0}, "on_each_pair's_order": {"agree": 3, "disagree": 0}, "mean_difference": -0.0333, "mean_absolute_difference_as_percent_of_the_mean_size": 0.6, "mean_absolute_difference_in_changes_between_members_as_percent_of_their_mean_size": 8.4}, "CCSD(T) against ωB97M-V": {"on_each_member's_sign": {"agree": 3, "disagree": 0}, "on_each_pair's_order": {"agree": 3, "disagree": 0}, "mean_difference": 0.0367, "mean_absolute_difference_as_percent_of_the_mean_size": 0.3, "mean_absolute_difference_in_changes_between_members_as_percent_of_their_mean_size": 4.2}}}, {"quantity": "the threshold at 0 K of dissociative attachment, with the electron on what remains, in eV", "methods_and_checks": ["A threshold is the least energy that an electron has to bring for the parts at rest, with no barrier or resonance calculated, and a negative one means that the step gives out energy. Single points in PySCF, in a triple-zeta basis with diffuse functions (quadruple zeta for CCSD(T)), on ωB97X-D3(BJ) structures, with a shared spin–orbit shift and, unless the value is vertical, zero-point energy. A member may never have been made. Each ion has the lowest form that any start reached. Other isomers weren't searched for, and may lie lower. Thresholds of attachment aren't checked against measurements."], "members": [{"member": "e⁻ + SiHFBr2 → SiFBr2⁻ + H (X = H)", "ωB97M-V": 0.83, "PBE0-D3(BJ)": 0.82, "r²SCAN-D4": 0.92, "B2GP-PLYP-D3(BJ)": 0.89, "CCSD(T)": 0.95}, {"member": "e⁻ + SiFClBr2 → SiFBr2⁻ + Cl (X = Cl)", "ωB97M-V": 1.66, "PBE0-D3(BJ)": 1.71, "r²SCAN-D4": 1.8, "B2GP-PLYP-D3(BJ)": 1.7, "CCSD(T)": 1.72}, {"member": "e⁻ + SiFBr2I → SiFBr2⁻ + I (X = I)", "ωB97M-V": 0.0, "PBE0-D3(BJ)": 0.22, "r²SCAN-D4": 0.23, "B2GP-PLYP-D3(BJ)": 0.18, "CCSD(T)": 0.1}], "agreement": {"margin": 0.05, "all methods": {"on_each_member's_sign": {"agree": 2, "disagree": 0, "too_close_to_tell": 1}, "on_each_pair's_order": {"agree": 3, "disagree": 0}}, "PBE0-D3(BJ) against ωB97M-V": {"on_each_member's_sign": {"agree": 2, "disagree": 0, "too_close_to_tell": 1}, "on_each_pair's_order": {"agree": 3, "disagree": 0}, "mean_difference": 0.0867, "mean_absolute_difference_as_percent_of_the_mean_size": 11.2, "mean_absolute_difference_in_changes_between_members_as_percent_of_their_mean_size": 13.9}, "r²SCAN-D4 against ωB97M-V": {"on_each_member's_sign": {"agree": 2, "disagree": 0, "too_close_to_tell": 1}, "on_each_pair's_order": {"agree": 3, "disagree": 0}, "mean_difference": 0.153, "mean_absolute_difference_as_percent_of_the_mean_size": 18.5, "mean_absolute_difference_in_changes_between_members_as_percent_of_their_mean_size": 8.4}, "B2GP-PLYP-D3(BJ) against ωB97M-V": {"on_each_member's_sign": {"agree": 2, "disagree": 0, "too_close_to_tell": 1}, "on_each_pair's_order": {"agree": 3, "disagree": 0}, "mean_difference": 0.0933, "mean_absolute_difference_as_percent_of_the_mean_size": 11.2, "mean_absolute_difference_in_changes_between_members_as_percent_of_their_mean_size": 8.4}, "CCSD(T) against ωB97M-V": {"on_each_member's_sign": {"agree": 2, "disagree": 0, "too_close_to_tell": 1}, "on_each_pair's_order": {"agree": 3, "disagree": 0}, "mean_difference": 0.0933, "mean_absolute_difference_as_percent_of_the_mean_size": 11.2, "mean_absolute_difference_in_changes_between_members_as_percent_of_their_mean_size": 3.6}}}]}